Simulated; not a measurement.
{"formula": "Fr2NaYbCl6", "space_group": "Fm-3m", "property": "relaxed structure and formation energy", "method": {"name": "r²SCAN+rVV10", "program": "our DFT code", "known_error": "On compounds with a large volume per atom in our tests, it missed measured formation enthalpies by 0.06 eV per atom and volumes by 1.7% on average."}, "notes": ["A learned potential took the relaxation's first steps, and DFT finished it. No distortion of lower symmetry was looked for, except any that an order of spins or orbitals brings, so the crystal may be unstable against one.", "The values with spin–orbit coupling rest on a further run, with no atom moved and the spins started along c. All the others leave it out. In our tests on six compounds, our DFT code and VASP differed by 0.01 eV per atom on average in the coupling's effect on the formation energy.", "The hull is built from a list of measured and predicted phases of these elements, in the same method. Most of those were relaxed by a learned potential and then loosely by DFT, which in a few left the potential's cell as it was.", "The formation energy is relative to bcc Fr (a calculated form, as the solid has never been made), bcc Na, fcc Yb and Cl₂ molecules.", "Our list of phases has no other structure of this formula, so none was compared.", "Nearly all the compounds of Fr from which the hull is built are copies of like elements' compounds, so a missing competing phase is likelier than usual.", "r²SCAN binds trivalent Yb too weakly, by about 0.6 eV for each Yb atom beyond its usual error, and divalent YbCl₂ by 0.4, in our tests against measurement. It also puts Yb's filled 4f levels too high, which narrows the gap of a compound of divalent Yb or closes it.", "Francium has no stable isotope, so this crystal is radioactive.", "Its gap is called direct or indirect in the zone of the magnetic cell, which is twice as large as the crystal's primitive cell and folds its bands.", "Beside the open 4f shell of trivalent Ce, Eu or Yb, the gap in r²SCAN+rVV10 usually opens at the 4f levels, and was 4 to 8 times too narrow in our tests on five oxides.", "r²SCAN+rVV10 can choose the wrong magnetic order, or give one to a crystal that really has none."], "caution": "Some of these results are doubtful; see the notes after them.", "values": {"formation_energy_eV_per_atom": -2.411, "energy_above_hull_meV_per_atom": 0, "band_gap_eV": 0.73, "gap_is_direct": false, "least_direct_gap_eV": 0.75, "density_g_per_cm3": 4.72, "volume_Å3_per_atom": 30.08, "magnetic_order": "antiferromagnetic", "kind_of_order_is_decided_in_this_method": false, "net_moment_μB_per_formula_unit": 0.0, "formation_energy_with_spin_orbit_eV_per_atom": -2.421, "band_gap_with_spin_orbit_eV": 0.63, "dimensions_of_bonding": 3, "is_polar": false, "nearest_neighbours_Å": {"Yb–Cl": 2.59, "Na–Cl": 2.73, "Fr–Cl": 3.76}, "neighbours": {"Fr": "12 Cl at 3.76 Å [FrCl₁₂ cuboctahedron]", "Na": "6 Cl at 2.73 Å [NaCl₆ octahedron]", "Yb": "6 Cl at 2.59 Å [YbCl₆ octahedron]", "Cl": "1 Yb at 2.59 Å, 1 Na at 2.73 Å and 4 Fr at 3.76 Å"}, "lowest_mixture_of_other_formulas": [{"formula": "Fr2YbCl5", "space_group": "Pnma", "share_of_atoms": 0.8, "formation_energy_eV_per_atom": -2.434, "structure_is_by_analogy": true}, {"formula": "NaCl", "space_group": "Fm-3m", "share_of_atoms": 0.2, "formation_energy_eV_per_atom": -2.147, "structure_is_from": "the Materials Project"}], "energy_above_that_mixture_meV_per_atom": -34}, "structure": {"cell": {"a": 10.636}, "sites": [["Fr", "8c", 0.25, 0.25, 0.25], ["Na", "4a", 0, 0, 0], ["Yb", "4b", 0.5, 0.5, 0.5], ["Cl", "24e", 0.2568, 0, 0]], "relaxed_in": "r²SCAN+rVV10", "before_relaxation": {"source": "a guess, made by putting other elements into another crystal's structure, with its cell estimated from like compounds, by learned potentials and a fit to DFT's volumes", "space_group": "Fm-3m", "cell": {"a": 10.777}, "sites": [["Fr", "8c", 0.25, 0.25, 0.25], ["Na", "4a", 0, 0, 0], ["Yb", "4b", 0.5, 0.5, 0.5], ["Cl", "24e", 0.2566, 0, 0]]}}, "notes_on_the_results": {"notes": ["Through its 6 Cl, Na shares corners with 6 Yb. Through its 6 Cl, Yb shares corners with 6 Na. That count leaves out Fr.", "The relaxed crystal is itself among the listed phases, one built by analogy with a form of Cs₂NaYbCl₆.", "The magnetic order is undecided, since the lowest states are too close to rank with confidence. The spins lie 7.5 Å or more apart and hardly couple, so they would be paramagnetic at all but the lowest temperatures.", "A distortion to a lower symmetry strains the crystal by up to 0.5%, which is averaged out in the structure that is given."]}, "run_times": {"relaxation_and_ground_state": ["The learned potential PET-MAD, first guess at the structure, which DFT may not use (10 atoms): 12 s on 4 vCPUs (AMD EPYC).", "Our DFT code, r²SCAN+rVV10 single point, 11 runs: from 18 s (10 atoms, 50 k-points, spin-polarised, light settings) to 1.8 min (10 atoms, 3×3×3 k-mesh, spin-polarised) on 4 vCPUs, summing to 12 min.", "Our DFT code, r²SCAN+rVV10 single point, 6 runs (spin-polarised): from 20 s (20 atoms, 32 k-points, light settings) to 72 s (20 atoms, 64 k-points) on 16 vCPUs, summing to 3.6 min.", "Our DFT code, r²SCAN+rVV10 relaxation, 3 runs (spin-polarised): from 48 s (10 atoms, 5×5×5 k-mesh, 5 steps) to 85 s (20 atoms, 36 k-points, 4 steps) on 16 vCPUs (AMD EPYC), summing to 3.2 min.", "Our DFT code, r²SCAN+rVV10 single point with band energies, 3 runs (20 atoms, spin-polarised): from 26 s (25 k-points, bands at 10 k-points) to 50 s (64 k-points, bands at 13 k-points) on 16 vCPUs (AMD EPYC), summing to 2.0 min.", "Our DFT code, r²SCAN+rVV10+SOC single point with band energies (20 atoms, 25 k-points, bands at 10 k-points): 9.5 min on 16 vCPUs (AMD EPYC).", "Together these used 5.7 vCPU-hours."]}}